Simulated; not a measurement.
{"subject": "Segregation of P in place of Al to the Σ5 (310)[001] symmetric tilt boundary of RuAl (CsCl type)", "series": ["Guests in place of Al at the Σ5 (310)[001] symmetric tilt boundary of RuAl (CsCl type), in which the guest changes", "P in place of Al at the grain boundaries of RuAl (CsCl type), in which the boundary changes"], "method": "Plane-wave PAW r²SCAN, at a cutoff of 450 eV, with no spin–orbit coupling, zero-point energy or entropy. The periodic cell has 156 sites and one guest for every 0.84 nm² of the boundary, 8.9 Å from its images. Its size is fixed, and its second boundary, whose atoms are held, is 12.5 Å away. The learned potential PET-MAD proposed forms at the boundary from 46 starts. r²SCAN relaxed 6 of those forms, mostly the likeliest to be lowest. The perfect crystal, in a cell of 128 sites, was searched likewise. Throughout, the perfect crystal included, the guest replaces one Al atom. It may prefer another sort of site, which isn't compared here. A guest beside a vacancy wasn't tried, and a large one may lie lower there. Relaxations ran to 0.015 eV/Å, looser than the program's default, on 4 k-points with a Gaussian smearing of 0.25 eV. Each energy is a single point on 26 k-points, at a smearing of 0.15 eV, with a search for lower electronic states, extrapolated to no smearing. In those the program solves a few k-points and interpolates to the rest, which isn't its default, and the search's trials take a coarser mesh. The other cells' meshes are about as dense. The other methods are such single points on r²SCAN's lowest structures, scaled to their own volume of RuAl: PBEsol (360 eV, lengths × 0.9975) and RPBE (360 eV, lengths × 1.0131). Neighbours are an element's atoms up to 1.25 times as far as its nearest. A segregation energy is a form's energy less that of the guest's lowest form in the perfect crystal, so a negative one means that the boundary binds it. Whether the guest would dissolve or precipitate isn't tested.", "known_errors": "In our tests on 6 cases in conducting compounds, twice the area moved the lowest segregation energy by 0.03 eV on average (3% of the mean size, and at most 0.05 eV), and the change in the work of separation by 0.02 eV on average (2% of the mean size, and at most 0.03 eV). Harder searches on other potentials found a form over 0.05 eV lower, in the bulk or at the boundary, in 1 of 20 random cases, and on the faces in 1 of 20. The wider cells were of NiAl, RuAl and TiN, the searches were in those, ZrN and TaN, and neither had a silicide or an antisite.", "lab_check": "Too few measurements could be compared to pass or fail our segregation energies in conducting compounds. Against the only one, a loosely measured free energy in NiAl, r²SCAN bound the guest too strongly, by 438% of the measured size.", "clean_boundary": {"method": "r²SCAN", "crystal": "CsCl type", "sigma": 5, "disorientation_deg": 36.87, "energy_J_m2": 1.424, "excess_volume_A": 0.25, "work_of_separation_J_m2": 3.66, "roomiest_hole_radius_A": 2.05, "roomiest_hole_radius_in_the_bulk_A": 1.67, "repeat_in_coincidence_cells": 1, "found_by": "A search of 759 trials on interatomic potentials, ranked by the learned PET-MAD, varied the grains' slide, the boundary's number of atoms and its repeat, at the crystal's composition. r²SCAN relaxed the lowest candidates, and this is the lowest of those that ended soundly, or the simplest that ties with it."}, "in_the_perfect_crystal": [{"form": "in place of Al", "r²SCAN": {"site_without_the_guest": {"neighbours": "8 Ru at a mean 2.58 Å and 6 Al at a mean 2.98 Å", "Voronoi_volume_A3": 13.3}, "guest_to_neighbours_A": {"Ru": [2.48, 2.48, 2.48, 2.48, 2.48, 2.48, 2.48, 2.48], "Al": [3.07, 3.07, 3.07, 3.07, 3.07, 3.07]}, "guest_Voronoi_volume_A3": 12.3, "largest_move_of_the_host_A": 0.1, "guest_Bader_charge_e": -0.27}}], "at_the_boundary": [{"form": "in place of Al, 2.5 Å from the plane", "such_places_per_nm2": 3.55, "r²SCAN": {"site_without_the_guest": {"neighbours": "7 Ru at a mean 2.53 Å and 5 Al at a mean 2.97 Å", "Voronoi_volume_A3": 13.3}, "guest_to_neighbours_A": {"Ru": [2.29, 2.32, 2.32, 2.45, 2.45, 2.55, 2.55], "Al": [2.8, 2.81, 3.06, 3.06, 3.37]}, "guest_Voronoi_volume_A3": 12.0, "largest_move_of_the_host_A": 0.21, "guest_Bader_charge_e": -0.31, "segregation_energy_eV": -0.61}}, {"form": "in place of Al, 1.5 Å from the plane (the tightest site)", "such_places_per_nm2": 3.55, "r²SCAN": {"site_without_the_guest": {"neighbours": "7 Ru at a mean 2.50 Å and 5 Al at a mean 2.96 Å", "Voronoi_volume_A3": 13.0}, "guest_to_neighbours_A": {"Ru": [2.28, 2.32, 2.32, 2.41, 2.41, 2.54, 2.54], "Al": [2.81, 2.81, 3.06, 3.06, 3.35]}, "guest_Voronoi_volume_A3": 11.8, "largest_move_of_the_host_A": 0.14, "guest_Bader_charge_e": -0.29, "segregation_energy_eV": -0.49}}, {"form": "in place of Al, 2.0 Å from the plane", "such_places_per_nm2": 3.55, "r²SCAN": {"site_without_the_guest": {"neighbours": "6 Ru at a mean 2.54 Å and 6 Al at a mean 2.91 Å", "Voronoi_volume_A3": 13.8}, "guest_to_neighbours_A": {"Ru": [2.3, 2.3, 2.44, 2.44, 2.58, 2.58], "Al": [2.6, 2.77, 2.79, 3.07, 3.07]}, "guest_Voronoi_volume_A3": 12.7, "largest_move_of_the_host_A": 0.13, "guest_Bader_charge_e": -0.67, "segregation_energy_eV": -0.19}}, {"form": "in place of Al, 0.9 Å from the plane", "such_places_per_nm2": 3.55, "r²SCAN": {"site_without_the_guest": {"neighbours": "7 Ru at a mean 2.54 Å and 5 Al at a mean 2.97 Å", "Voronoi_volume_A3": 13.5}, "guest_to_neighbours_A": {"Ru": [2.35, 2.35, 2.38, 2.38, 2.4, 2.4, 2.66], "Al": [2.77, 2.83, 3.12, 3.12, 3.45]}, "guest_Voronoi_volume_A3": 12.1, "largest_move_of_the_host_A": 0.19, "guest_Bader_charge_e": -0.38, "segregation_energy_eV": -0.04}}, {"form": "in place of Al, 0.6 Å from the plane (the roomiest site)", "such_places_per_nm2": 3.55, "r²SCAN": {"site_without_the_guest": {"neighbours": "4 Ru at a mean 2.52 Å and 6 Al at a mean 2.82 Å", "Voronoi_volume_A3": 15.2}, "guest_off_that_site_A": 0.31, "guest_to_neighbours_A": {"Ru": [2.32, 2.32, 2.38, 2.38], "Al": [2.55, 2.62, 2.68, 2.9, 3.06, 3.06]}, "guest_Voronoi_volume_A3": 13.8, "largest_move_of_the_host_A": 0.3, "guest_Bader_charge_e": -0.75, "segregation_energy_eV": 0.29}}, {"form": "in place of Al, 2.6 Å from the plane", "such_places_per_nm2": 3.55, "r²SCAN": {"site_without_the_guest": {"neighbours": "8 Ru at a mean 2.59 Å and 5 Al at a mean 2.97 Å", "Voronoi_volume_A3": 13.4}, "guest_to_neighbours_A": {"Ru": [2.42, 2.42, 2.45, 2.45, 2.46, 2.47, 2.62, 2.62], "Al": [2.81, 3.0, 3.06, 3.06, 3.15]}, "guest_Voronoi_volume_A3": 12.3, "largest_move_of_the_host_A": 0.14, "guest_Bader_charge_e": -0.25, "segregation_energy_eV": 0.35}}], "lowest_form": {"segregation_energy_eV": {"r²SCAN": -0.61, "PBEsol": -0.59, "RPBE": -0.59}, "agreement": "The methods agree on the sign. In r²SCAN, PBEsol and RPBE the boundary binds the guest. They span 0.02 eV, or 3% of the largest."}, "cohesion": {"method": "The cell is parted at the weakest cut that was found for the clean boundary (others may be as weak) by 13 Å of vacuum, with a dipole correction, and relaxed. The change in the work of separation is the guest's energy on the faces less that in its lowest form at the boundary (Rice and Wang's measure), so a positive one strengthens it and a negative one embrittles it. This is ideal brittle parting, with no plasticity, and it matters only as far as the guest gathers there. r²SCAN relaxed 4 of the potential's forms on the faces.", "lab_check": "Too few measurements could be compared to pass or fail our changes to cohesion in conducting compounds. r²SCAN had the right sign for 0 of 2 guests that mechanical tests find to strengthen NiAl's boundaries, or for 2 of 2 with the guest left where the cut finds it. No other compound was checked.", "doubts": ["Some of these results are doubtful; see the notes after them."], "with_the_guest_in_its_lowest_form_on_or_just_under_either_face": {"form": "in place of Al, 2.0 Å beneath the outermost plane of a face that ends in Al", "r²SCAN": {"site_without_the_guest": {"neighbours": "6 Ru at a mean 2.54 Å and 5 Al at a mean 2.97 Å"}, "guest_to_neighbours_A": {"Ru": [2.35, 2.35, 2.4, 2.4, 2.41, 2.41], "Al": [2.81, 2.83, 3.09, 3.09, 3.3]}, "guest_Voronoi_volume_A3": 15.9, "largest_move_of_the_host_A": 0.16, "guest_Bader_charge_e": -0.33, "change_in_work_function_eV": -0.03, "segregation_energy_eV": -0.63}, "change_in_work_of_separation_eV_per_guest": {"r²SCAN": -0.02, "PBEsol": 0.08, "RPBE": -0.01}, "at_this_coverage": {"r²SCAN": {"J_m2": 0.0, "percent_of_the_clean_work": -0.1}}, "agreement": "In PBEsol it raises the work of separation of the boundary. In r²SCAN and RPBE the value is within 0.05 eV of zero. They span 0.10 eV, or 125% of the largest."}, "with_the_guest_left_where_that_cut_finds_it": "the same form", "notes_on_the_results": {"doubts": ["In r²SCAN, PBEsol and RPBE, on the faces, the cell without the guest is magnetic, and the guest can change its moments."]}}, "structure": {"about": "The lowest form at the boundary, relaxed in r²SCAN, in Å, from the guest outwards. The boundary is normal to z.", "cell": [[8.949, 0.0, 0.0], [0.0, 9.433, 0.0], [0.0, 0.0, 25.033]], "atoms": "P 0.00 0.00 0.00; Ru 0.00 -0.95 2.09; Ru -1.45 0.84 -1.61; Ru 1.45 0.84 -1.61; Ru -1.45 -1.90 -0.53; Ru 1.45 -1.90 -0.53; Ru 1.46 1.60 1.34; Ru -1.46 1.60 1.34; Al 0.00 2.72 -0.67; Al 0.00 -1.07 -2.60; Al -3.06 0.00 0.07; Al 3.06 0.00 0.07; Al 0.00 -3.17 1.13; Al 0.00 1.42 3.45; Ru -3.02 -1.03 2.26; Ru 3.02 -1.03 2.27; Al 0.00 1.84 -3.55; Al -2.97 -1.05 -2.54; Al 2.97 -1.05 -2.54; Al -2.98 2.67 -0.65; Al 2.98 2.67 -0.65; Al 0.00 -3.82 -1.63; Al 0.00 3.66 2.00; Al -2.98 -3.14 1.08; Al 2.99 -3.14 1.08; Ru 1.48 -0.41 4.23; Ru -1.48 -0.41 4.23; Ru -1.49 -0.06 -4.44; Ru 1.49 -0.06 -4.44; Ru -1.49 3.68 -2.53; Ru 1.49 3.68 -2.53; Ru -1.50 -3.14 3.19; Ru 1.50 -3.14 3.19; Al -2.95 1.41 3.43; Al 2.96 1.41 3.43; Ru -1.49 -2.90 -3.50; Ru 1.49 -2.90 -3.50; Ru -1.49 4.54 0.25; Ru 1.49 4.54 0.25; Ru -4.47 0.89 -1.71; Ru -4.47 -1.98 -0.60; Ru -4.47 1.69 1.41; Al 2.97 1.85 -3.56; Al -2.97 1.85 -3.56; Al -2.97 -3.83 -1.64; Al 2.97 -3.83 -1.64; Al 2.97 3.70 2.01; Al -2.97 3.70 2.01; Al 0.00 -2.23 5.20; Al 0.00 -1.90 -5.40; Ru -1.49 2.57 5.13; Ru 1.49 2.57 5.13; Ru -4.47 -0.40 4.27; Al 0.00 0.70 6.18; Ru 1.49 2.78 -5.44; Ru -1.49 2.78 -5.45; Ru 4.47 -0.06 -4.44; Ru 4.47 3.68 -2.53; Ru -4.47 -3.15 3.20; Al 0.00 4.62 -4.39; Al 0.00 0.88 -6.31; Ru -4.47 -2.89 -3.50; Ru -4.47 4.54 0.25; Al -2.97 -2.23 5.21; Al 2.98 -2.23 5.21; Al 0.00 4.55 4.52; Al 2.98 -1.90 -5.39; Al -2.98 -1.90 -5.39; Al -2.97 0.71 6.18; Al 2.97 0.71 6.18; Al 2.99 4.62 -4.39; Al -2.99 4.62 -4.39; Al 2.98 0.88 -6.31; Al -2.99 0.88 -6.31; Al -2.97 4.54 4.52; Al 2.97 4.54 4.52; Ru -4.47 2.56 5.09; Ru -1.49 -1.20 7.06; Ru 1.49 -1.20 7.06; Ru 1.49 -3.83 -6.25; Ru -1.49 -3.83 -6.25; Ru 4.47 2.78 -5.45; Ru -1.49 -4.02 6.26; Ru 1.49 -4.02 6.26; Ru 1.49 -0.97 -7.39; Ru -1.49 -0.97 -7.39; Al 0.00 3.48 7.11; Al 0.00 3.82 -7.30; Ru -1.49 1.64 8.06; Ru 1.49 1.64 8.06; Ru -4.47 -1.20 7.06; Al -2.99 3.48 7.10; Al 2.99 3.48 7.10; Al 0.00 -2.95 -7.98; Ru 4.47 -3.83 -6.25; Ru 1.49 1.99 -8.25; Ru -1.49 1.99 -8.25; Al 0.00 -3.04 8.12; Ru -4.47 -4.02 6.25; Ru 4.47 -0.97 -7.39; Al 2.98 3.82 -7.30; Al -2.98 3.82 -7.30; Al 0.00 -0.28 8.94; Al 2.98 -2.95 -7.98; Al -2.98 -2.95 -7.98; Al 0.00 0.17 -9.08; Al -2.98 -3.04 8.12; Al 2.99 -3.04 8.12; Ru -4.47 1.64 8.05; Al -2.98 -0.28 8.94; Al 2.98 -0.28 8.94; Al 2.98 0.17 -9.08; Al -2.98 0.17 -9.08; Ru 4.47 1.99 -8.25; Ru 1.49 4.47 9.00; Ru -1.49 4.47 9.00; Al 0.00 2.62 9.97; Ru 1.49 -2.12 9.98; Ru -1.49 -2.12 9.98; Ru 1.49 -4.68 -9.33; Ru -1.49 -4.68 -9.33; Ru 0.00 2.61 -10.24; Al 0.00 -2.14 -10.50; Al -2.99 2.62 9.96; Al 2.99 2.62 9.96; Ru 1.49 0.68 10.82; Ru -1.49 0.68 10.82; Ru 2.98 2.61 -10.24; Ru -2.98 2.61 -10.24; Ru 4.47 4.47 9.00; Al 2.98 -2.14 -10.50; Al -2.98 -2.14 -10.50; Ru 4.47 -2.11 9.98; Ru 1.49 -0.11 -11.10; Ru -1.49 -0.11 -11.10; Ru 4.47 -4.68 -9.33; Al 0.00 -4.04 10.87; Ru 4.47 0.68 10.82; Al 0.00 -1.10 11.88; Ru 4.47 -0.11 -11.10; Al 2.98 -4.04 10.87; Al -2.98 -4.04 10.87; Al 2.98 -1.10 11.88; Al -2.98 -1.10 11.88; Al 0.00 4.70 -11.44; Ru 1.49 3.52 11.92; Ru -1.49 3.52 11.92; Al 0.00 1.56 -12.44; Ru 1.49 -2.98 -12.27; Ru -1.49 -2.98 -12.27; Al 2.98 4.70 -11.44; Al -2.98 4.70 -11.44; Al 2.98 1.56 -12.44; Al -2.98 1.56 -12.44; Ru 4.47 3.52 11.93; Ru 4.47 -2.98 -12.27"}, "run_times": ["relaxations with the learned potential PET-MAD, which propose the guest's sites, 3 runs (128 to 156 atoms): 49 to 226 s each on 16 vCPUs (AMD EPYC).", "r²SCAN relaxation, 10 runs (128 to 156 atoms): 93 to 286 s each on 8 vCPUs (AMD EPYC).", "r²SCAN single point, with a search for lower electronic states, in the DFT code (128 atoms): 162 s on 16 vCPUs (AMD EPYC).", "r²SCAN single point, with a search for lower electronic states, in the DFT code, 10 runs (128 to 156 atoms): 39 to 248 s each on one H200.", "PBEsol stresses of the perfect crystal, for its lattice, in the DFT code (2 atoms): 5 s on 16 vCPUs (AMD EPYC).", "PBEsol single point, with a search for lower electronic states, in the DFT code, 5 runs (128 to 156 atoms): 17 to 104 s each on one H200.", "RPBE stresses of the perfect crystal, for its lattice, in the DFT code (2 atoms): 5 s on 16 vCPUs (AMD EPYC).", "RPBE single point, with a search for lower electronic states, in the DFT code, 4 runs (128 to 156 atoms): 21 to 67 s each on one H200.", "RPBE single point, with a search for lower electronic states, in the DFT code, 2 runs (128 to 156 atoms): 20 to 21 s each on one H100.", "r²SCAN single point, with a search for lower electronic states, in the DFT code, 3 runs (156 atoms): 52 to 156 s each on one H100.", "r²SCAN relaxation, in which at least one calculation stopped for want of memory: 240 s on 8 vCPUs (AMD EPYC).", "r²SCAN relaxation (156 atoms): 448 s on 16 vCPUs (AMD EPYC).", "r²SCAN relaxation, 6 runs (156 atoms): 20 to 42 s each on one H200.", "r²SCAN relaxation, 2 runs (156 atoms): 30 to 44 s each on one H100.", "r²SCAN single point, with a search for lower electronic states, in the DFT code (156 atoms): 3,758 s on 32 vCPUs (AMD EPYC).", "PBEsol single point, with a search for lower electronic states, in the DFT code (156 atoms): 108 s on one H100."]}